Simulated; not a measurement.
{"formula": "Sr2ScWO6", "space_group": "R-3", "property": "surface energy and band edges", "of": {"face": "(0 0 0 1)", "terminations": ["half a plane of Sc, with SrO3 at 1.17 Å beneath it as cut", "half a plane of Sc, with SrO3 at 1.17 Å beneath it as cut"]}, "method": {"name": "r²SCAN+U (U = 3 eV on W) on a slab", "program": "dft"}, "notes": ["Those differ slightly, which adds to the error of any difference between the runs, and can by itself fail a check.", "The cut leaves half of one plane on each side, and a face that ends in a whole plane can have very different values.", "The cut breaks 21.1 Sr–O (2.83 Å) and 10.5 Sc–O (2.09 Å) bonds per nm², for the two new faces together.", "The slab's two sides end in the same planes, but their atoms may lie differently, so its energy and stress are their means, and any pair of numbers has one for each.", "In the slab, the orbitals that have a U started from the crystal's own filling. The free atoms were slightly shaken. The outer ions' other fillings weren't searched, and one may lie lower.", "The slab is bare and stoichiometric. A learned potential (PET-OMat) chose its cut and starting positions, from which r²SCAN+U relaxed it, with its middle held.", "The values leave out spin–orbit coupling.", "The remaining notes are on the crystal's structure and ground state.", "The gap in r²SCAN+U may be too narrow, but a U on Mo or W can also open a gap in a crystal that is really a metal.", "The magnetic orders were compared without spin–orbit coupling, which is strong on W, and can change which is lowest.", "r²SCAN+U can choose the wrong magnetic order, or give one to a crystal that really has none.", "A U can give moments to a compound with one d electron that really has none, as it does the metal SrVO₃, and VO₂, whose ions really pair.", "With a U, an order of the d orbitals can distort a crystal far more than it really does."], "caution": "Some of these results are doubtful; see the notes after them.", "values": {"mean_surface_energy_J_per_m2": null, "ionisation_energy_eV": null, "electron_affinity_eV": null}, "structure": {"cell": {"a": 5.735, "c": 13.625}, "sites": [["Sr", "6c", 0, 0, 0.251], ["Sc", "3a", 0, 0, 0], ["W", "3b", 0, 0, 0.5], ["O", "18f", 0.0079, 0.4502, 0.2467]], "relaxed_in": "r²SCAN+U (U = 3 eV on W)", "starting_structure": "a calculated one, made by putting other elements into a structure from the Materials Project or the Crystallography Open Database and relaxing it with the learned potential PET-OMat", "slab": {"atoms": 60, "thickness_A": 13.6, "surface_cell": {"a": 5.74, "b": 9.93, "gamma": 90.0}}}, "ground_state": {"method": "r²SCAN+U", "program": "dft", "energy_above_hull_meV_per_atom": 0, "magnetic_order": "antiferromagnetic"}, "notes_on_the_results": {"notes": ["The slab, or the cell that it's set against, may not have kept the crystal's state of spins and orbitals, since the slab has under a quarter of that cell's gap. So its figures are unreliable, and none is given as a value.", "The remaining notes are on the crystal's structure and ground state.", "The crystal's relaxation began in space group I4/m with 10 atoms in the primitive cell, and didn't keep that symmetry.", "The lowest calculated mixture of competing phases rests on the fitted energy of W, with which that metal's compounds are usually off by 0.1 eV for each of its atoms, and seldom by over 0.3. Alloys and other metal-rich compounds of W are left out in r²SCAN+U, and one of them might lower the mixture."], "on_the_method": {"known_error": "None applies, since it gives no value."}}, "run_times": {"this_property": ["The learned potential PET-OMat, first guess at the structure, which DFT may not use (20 atoms): 10 s on 4 vCPUs (AMD EPYC).", "The learned potential PET-OMat, screening and relaxations of candidate slabs, 4 runs: from 99 s (at most 96 atoms, 1 face) to 5.9 min (at most 200 atoms, 4 faces) on 16 vCPUs, summing to 14 min.", "r²SCAN+U single point, 11 runs (spin-polarised): from 24 s (20 atoms, 100 k-points) to 30 min (60 atoms, 100 k-points, cell with vacuum) on 16 vCPUs, summing to 77 min.", "r²SCAN+U relaxation in a fixed cell, 6 runs (spin-polarised): from 42 s (20 atoms, 120 k-points, 6 steps) to 21 min (60 atoms, 12 k-points, cell with vacuum, 15 steps) on 16 vCPUs, summing to 44 min.", "r²SCAN+U single point with band energies, 3 runs (spin-polarised): from 5 s (20 atoms, 32 k-points, bands at 1 k-point) to 3.9 min (100 atoms, 15 k-points, bands at 22 k-points, cell with vacuum) on 16 vCPUs (AMD EPYC), summing to 4.1 min.", "r²SCAN+U relaxation in a fixed cell, with its SCF unconverged (80 atoms, 12 k-points, spin-polarised, cell with vacuum): 35 min on 16 vCPUs (Intel Xeon).", "r²SCAN+U relaxation in a fixed cell, unfinished (80 atoms, 12 k-points, spin-polarised, cell with vacuum): 5.0 h on 32 vCPUs (Intel Xeon).", "r²SCAN+U single point, with its SCF unconverged, 2 runs (100 atoms, 15 k-points, spin-polarised, cell with vacuum): 49 to 61 min each on 16 vCPUs (AMD EPYC).", "r²SCAN+U single point, out of memory (100 atoms, 15 k-points, spin-polarised, cell with vacuum): 6 s on 32 vCPUs (Intel Xeon).", "HSE06 single point with band energies (20 atoms, 32 k-points, bands at 2 k-points, spin-polarised): 2.3 min on 16 vCPUs (AMD EPYC).", "PBEsol+U single point, 2 runs (20 atoms, 12 k-points, spin-polarised): 11 to 12 s each on 4 vCPUs (AMD EPYC).", "PBEsol+U search for the lowest filling of the orbitals (20 atoms, 12 k-points, spin-polarised, light settings): 42 s on 4 vCPUs (AMD EPYC).", "HSE06 single point with band energies (20 atoms, 32 k-points, bands at 2 k-points, spin-polarised): 3.7 min on 16 vCPUs (AMD EPYC).", "Together these used 238 vCPU-hours.", "These runs were for 5 cuts of its faces together."]}}